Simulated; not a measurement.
{"formula": "TlPb2MnCl8", "space_group": "P2/m", "property": "relaxed structure and formation energy", "method": {"name": "r²SCAN+U+rVV10 (U = 1.7 eV on Mn)", "program": "dft", "known_error": "On oxides and halides with a U in our tests, it missed measured formation enthalpies by 0.03 eV per atom and volumes by 2% on average. Its competing phases and elements may have used any of our builds. Put on one zero, their energies agreed within 0.13 meV per atom in nine of ten, but about one magnetic run in fifty ended in another state."}, "notes": ["The values with spin–orbit coupling rest on a further run, with no atom moved and the spins started along c. All the others leave it out. In our tests on four compounds of Pb, formation energies lay 0.12 eV per atom below measured enthalpies on average without the coupling, and 0.03 below with it.", "The hull is built from a list of measured and predicted phases of these elements, in the same method. Most of those were relaxed by a learned potential and then loosely by DFT, which in a few left the potential's cell as it was.", "The energies of the metals with a U, and of O₂, F₂ and Cl₂, each have a shift that is fitted to measured formation enthalpies.", "A label such as Cl1 counts that element's sites, in the structure's order.", "The formation energy is relative to hcp Tl, fcc Pb, Mn's fitted energy and Cl₂'s fitted energy.", "Our list of phases has no other structure of this formula, so none was compared.", "Its gap is called direct or indirect in the zone of the magnetic cell, which is twice as large as the crystal's primitive cell and folds its bands.", "In our tests on five chlorides and bromides, the gap in r²SCAN with a U was up to 1.5 eV too narrow.", "r²SCAN+U+rVV10 can choose the wrong magnetic order, or give one to a crystal that really has none."], "caution": "Some of these results are doubtful; see the notes after them.", "values": {"formation_energy_eV_per_atom": -1.248, "energy_above_hull_meV_per_atom": 102, "band_gap_eV": 0.08, "gap_is_direct": false, "least_direct_gap_eV": 0.38, "density_g_per_cm3": 4.65, "volume_Å3_per_atom": 28.51, "magnetic_order": "antiferromagnetic", "kind_of_order_is_decided_in_this_method": true, "net_moment_μB_per_formula_unit": 0.0, "formation_energy_with_spin_orbit_eV_per_atom": -1.184, "band_gap_with_spin_orbit_eV": 0.07, "dimensions_of_bonding": 3, "is_polar": false, "nearest_neighbours_Å": {"Mn–Cl": 2.55, "Tl–Cl": 2.79, "Pb–Cl": 2.85}, "neighbours": {"Tl": "6 Cl (2 at 2.79 and 4 at 2.86 Å) [TlCl₆ octahedron, angles 74 to 106°]", "Pb": "6 Cl (2 at 2.85 and 4 at 2.89 Å) [PbCl₆ octahedron, angles 81 to 94°]", "Mn": "6 Cl at 2.55 Å [MnCl₆ octahedron, angles 85 to 95°]", "Cl1": "1 Tl at 2.79 Å and 2 Pb at 2.85 Å", "Cl2": "1 Mn at 2.55 Å and 2 Pb at 2.89 Å", "Cl3": "1 Mn at 2.55 Å, 1 Tl at 2.86 Å and 1 Pb at 2.89 Å"}, "shortest_distances_of_other_pairs_Å": {"Pb–Pb": 3.97}, "lowest_mixture_of_other_formulas": [{"formula": "PbCl2", "space_group": "Pnma", "share_of_atoms": 0.5, "formation_energy_eV_per_atom": -1.389, "structure_is_from": "the Materials Project"}, {"formula": "TlMnCl3", "space_group": "Pnma", "share_of_atoms": 0.208, "formation_energy_eV_per_atom": -1.48, "structure_is_from": "the Materials Project"}, {"formula": "TlCl3", "space_group": "C2/m", "share_of_atoms": 0.167, "formation_energy_eV_per_atom": -0.855, "structure_is_from": "the Materials Project"}, {"formula": "MnCl2", "space_group": "R-3m", "share_of_atoms": 0.125, "formation_energy_eV_per_atom": -1.635, "structure_is_from": "the Materials Project"}], "energy_above_that_mixture_meV_per_atom": 102}, "structure": {"cell": {"a": 6.262, "b": 8.3, "c": 6.582, "beta": 90.28}, "sites": [["Tl", "1a", 0, 0, 0], ["Pb", "2l", 0.5, 0.2609, 0.5], ["Mn", "1b", 0, 0.5, 0], ["Cl", "2m", 0.2477, 0, 0.6481], ["Cl", "2n", 0.2236, 0.5, 0.6781], ["Cl", "4o", 0.2338, 0.2746, 0.1408]], "relaxed_in": "r²SCAN+U+rVV10 (U = 1.7 eV on Mn)", "before_relaxation": {"source": "a calculated one from the Alexandria database", "space_group": "P2/m", "cell": {"a": 6.372, "b": 8.743, "c": 6.783, "beta": 93.02}, "sites": [["Tl", "1a", 0, 0, 0], ["Pb", "2l", 0.5, 0.2645, 0.5], ["Mn", "1b", 0, 0.5, 0], ["Cl", "2m", 0.2834, 0, 0.6442], ["Cl", "2n", 0.2466, 0.5, 0.6782], ["Cl", "4o", 0.2131, 0.3135, 0.1408]]}}, "notes_on_the_results": {"notes": ["DFT reaches this structure both by itself and after a learned potential has taken the relaxation's first steps. No distortion of lower symmetry was looked for, except any that an order of spins or orbitals brings, so the crystal may be unstable against one.", "Through its 6 Cl, Tl shares edges with 2 Mn, and corners with 8 Pb. Through its 6 Cl, Pb shares edges with 2 Pb, and corners with 4 Tl and 4 Mn. Through its 6 Cl, Mn shares edges with 2 Tl, and corners with 8 Pb.", "Occupations of the d shells' natural orbitals, out of 1 for each spin, with U = 1.7 eV on Mn: Mn, majority 1.00 × 2, 0.99 × 2, 0.98 and minority 0.09 × 2, 0.03 × 2, 0.02.", "The electrons with a U may settle in several states, and this is the lowest that a search found in this cell.", "Spin–orbit coupling changes the gap by at most a third, and on average narrows the direct gaps by under a third of the least one, so the bands are taken not to be inverted by it."]}, "run_times": {"relaxation_and_ground_state": ["The learned potential PET-OMat, first guess at the structure, which DFT may not use (12 atoms): 11 s on 4 vCPUs (Intel Xeon).", "r²SCAN+U+rVV10 single point, 6 runs (spin-polarised): from 15 s (12 atoms, 24 k-points) to 29 s (24 atoms, 8 k-points, light settings) on 4 vCPUs (Intel Xeon), summing to 2.4 min.", "r²SCAN+U+rVV10 single point, 23 runs (spin-polarised): from 7 s (12 atoms, 72 k-points, light settings) to 41 s (24 atoms, 128 k-points) on 16 vCPUs (Intel Xeon), summing to 6.2 min.", "r²SCAN+U+rVV10 search for the lowest filling of the orbitals, 3 runs (spin-polarised, light settings): from 32 s (12 atoms, 8 k-points) to 56 s (24 atoms, 4 k-points) on 4 vCPUs (Intel Xeon), summing to 2.0 min.", "r²SCAN+U+rVV10 relaxation, 6 runs (spin-polarised): from 10 s (12 atoms, 48 k-points, 2 steps) to 91 s (24 atoms, 72 k-points, 2 steps) on 16 vCPUs (Intel Xeon), summing to 3.8 min.", "r²SCAN+U+rVV10 single point with band energies, 4 runs (24 atoms, spin-polarised): from 32 s (128 k-points, bands at 20 k-points) to 86 s (128 k-points, bands at 126 k-points) on 16 vCPUs (Intel Xeon), summing to 3.3 min.", "r²SCAN+U+rVV10+SOC single point with band energies, 2 runs (24 atoms, 48 k-points): 57 s (bands at 14 k-points) and 77 s (with a search for the band edges over many further k-points) on 16 vCPUs.", "Together these used 4.4 vCPU-hours."]}}